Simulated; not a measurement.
{"formula": "Y4Pt3", "space_group": "R-3", "property": "relaxed structure and formation energy", "method": {"name": "r²SCAN", "program": "our DFT code", "known_error": "On alloys and other crystals with few anions or none in our tests, it missed measured formation enthalpies by 0.05 eV per atom and volumes by 1.5% on average. Its competing phases and elements may have used any of our builds. Put on one zero, their energies agreed within 0.13 meV per atom in nine of ten, but about one magnetic run in fifty ended in another state."}, "notes": ["A learned potential took the relaxation's first steps, and DFT finished it. No distortion of lower symmetry was looked for, except any that an order of spins or orbitals brings, so the crystal may be unstable against one.", "The values with spin–orbit coupling rest on a further run, with no atom moved. All the others leave it out. In our tests on six compounds, our DFT code and VASP differed by 0.01 eV per atom on average in the coupling's effect on the formation energy.", "The hull is built from a list of measured and predicted phases of these elements, in the same method. Most of those were relaxed by a learned potential and then loosely by DFT, which in a few left the potential's cell as it was.", "In our tests the cohesive energies of 22 transition metals missed by 0.4 eV per atom on average, and a compound carries its elements' errors in proportion.", "The states at the Fermi level are averaged over about 0.1 eV.", "A label such as Y1 counts that element's sites, in the structure's order.", "The formation energy is relative to hcp Y (ferromagnetic in r²SCAN, unlike the real metal; the moments lower that metal by about 40 meV per Y atom) and fcc Pt.", "Our list of phases has no other structure of this formula, so none was compared."], "structure": {"cell": {"a": 12.105, "c": 7.733}, "sites": [["Y", "3a", 0, 0, 0], ["Y", "3b", 0, 0, 0.5], ["Y", "18f", 0.0301, 0.4511, 0.2995], ["Pt", "18f", 0.0418, 0.2128, 0.26]], "relaxed_in": "r²SCAN", "before_relaxation": {"source": "a calculated one from the Alexandria database", "space_group": "R-3", "cell": {"a": 12.132, "c": 7.799}, "sites": [["Y", "3a", 0, 0, 0], ["Y", "3b", 0, 0, 0.5], ["Y", "18f", 0.0295, 0.45, 0.3004], ["Pt", "18f", 0.042, 0.212, 0.26]]}}, "values": {"formation_energy_eV_per_atom": -1.168, "energy_above_hull_meV_per_atom": 33, "cohesive_energy_eV_per_atom": 5.96, "band_gap_eV": 0.0, "states_at_fermi_level_per_eV_per_atom": 0.61, "unenhanced_sommerfeld_coefficient_mJ_per_K2_per_mol_of_atoms": 1.44, "density_g_per_cm3": 9.55, "volume_Å3_per_atom": 23.36, "magnetic_order": "none", "formation_energy_with_spin_orbit_eV_per_atom": -1.148, "band_gap_with_spin_orbit_eV": 0.0, "states_at_fermi_level_with_spin_orbit_per_eV_per_atom": 0.49, "dimensions_of_bonding": 3, "is_polar": false, "nearest_neighbours_Å": {"Y–Pt": 2.82}, "neighbours": {"Y1": "6 Pt at 3.10 Å [octahedron, angles 83 to 97°]", "Y2": "6 Pt at 3.01 Å and 6 Y at 3.43 Å", "Y3": "6 Pt at 2.82 to 3.26 Å and 4 Y (2 at 3.40, 1 at 3.43 and 1 at 3.52 Å)", "Pt": "8 Y at 2.82 to 3.26 Å and 1 Pt at 3.18 Å"}, "lowest_mixture_of_other_formulas": [{"formula": "Y5Pt3", "space_group": "P4/ncc", "share_of_atoms": 0.571, "formation_energy_eV_per_atom": -1.088, "structure_is_from": "Alexandria"}, {"formula": "YPt", "space_group": "Pnma", "share_of_atoms": 0.429, "formation_energy_eV_per_atom": -1.351, "structure_is_from": "the Materials Project"}], "energy_above_that_mixture_meV_per_atom": 33}, "notes_on_the_results": {"notes": ["The relaxed crystal is itself among the listed phases, one from Alexandria.", "No lower state came from starting with parallel or opposed spins."]}, "run_times": {"relaxation_and_ground_state": ["The learned potential PET-MAD, first guess at the structure, which DFT may not use (14 atoms): 8 s on 4 vCPUs (Intel Xeon).", "Our DFT code, r²SCAN single point, 3 runs (14 atoms): from 9 s (108 k-points, light settings) to 17 s (5×5×5 k-mesh, light settings) on 4 vCPUs (AMD EPYC), summing to 38 s.", "Our DFT code, r²SCAN single point, 10 runs: from 9 s (14 atoms, 5×5×5 k-mesh, spin-polarised, light settings) to 30 s (28 atoms, 54 k-points, spin-polarised, light settings) on 16 vCPUs, summing to 2.3 min.", "Our DFT code, r²SCAN relaxation (14 atoms, 5×5×5 k-mesh, 6 steps): 13 s on 16 vCPUs (AMD EPYC).", "Our DFT code, r²SCAN single point with band energies (14 atoms, 162 k-points, bands at 149 k-points): 19 s on 16 vCPUs (AMD EPYC).", "Our DFT code, r²SCAN single point with density of states (14 atoms, 4×4×4 k-mesh, 8×8×8 k-mesh for the density of states): 11 s on 16 vCPUs (AMD EPYC).", "Our DFT code, r²SCAN+SOC single point with density of states (14 atoms, 4×4×4 k-mesh, 8×8×8 k-mesh for the density of states): 45 s on 16 vCPUs (AMD EPYC).", "Together these used 64 vCPU-minutes."]}}